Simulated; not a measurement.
{"formula": "WNi6Ga", "space_group": "P4/mmm", "property": "relaxed structure and formation energy", "method": {"name": "r²SCAN", "program": "dft", "known_error": "On alloys and other crystals with few anions or none in our tests, it missed measured formation enthalpies by 0.05 eV per atom and volumes by 1.5% on average. Its competing phases and elements may have used any of our builds. Put on one zero, their energies agreed within 0.13 meV per atom in nine of ten, but about one magnetic run in fifty ended in another state."}, "notes": ["A learned potential took the relaxation's first steps, and DFT finished it. No distortion of lower symmetry was looked for, except any that an order of spins or orbitals brings, so the crystal may be unstable against one.", "The values with spin–orbit coupling rest on a further run, with no atom moved. All the others leave it out.", "The hull is built from a list of measured and predicted phases of these elements, in the same method. Most of those were relaxed by a learned potential and then loosely by DFT, which in a few left the potential's cell as it was.", "In our tests the cohesive energies of 22 transition metals missed by 0.4 eV per atom on average, and a compound carries its elements' errors in proportion.", "The states at the Fermi level are averaged over about 0.1 eV.", "A label such as Ni1 counts that element's sites, in the structure's order.", "The formation energy is relative to bcc W, ferromagnetic fcc Ni and α-Ga.", "Our list of phases has no other structure of this formula, so none was compared."], "structure": {"cell": {"a": 3.569, "c": 7.118}, "sites": [["W", "1a", 0, 0, 0], ["Ni", "1c", 0.5, 0.5, 0], ["Ni", "1d", 0.5, 0.5, 0.5], ["Ni", "4i", 0, 0.5, 0.2485], ["Ga", "1b", 0, 0, 0.5]], "relaxed_in": "r²SCAN", "before_relaxation": {"source": "a calculated one from the Open Quantum Materials Database", "space_group": "P4/mmm", "cell": {"a": 3.612, "c": 7.205}, "sites": [["W", "1a", 0, 0, 0], ["Ni", "1c", 0.5, 0.5, 0], ["Ni", "1d", 0.5, 0.5, 0.5], ["Ni", "4i", 0, 0.5, 0.2479], ["Ga", "1b", 0, 0, 0.5]]}}, "values": {"formation_energy_eV_per_atom": -0.163, "energy_above_hull_meV_per_atom": 20, "cohesive_energy_eV_per_atom": 5.0, "band_gap_eV": 0.0, "states_at_fermi_level_per_eV_per_atom": 0.77, "unenhanced_sommerfeld_coefficient_mJ_per_K2_per_mol_of_atoms": 1.82, "density_g_per_cm3": 11.09, "volume_Å3_per_atom": 11.34, "magnetic_order": "none", "formation_energy_with_spin_orbit_eV_per_atom": -0.161, "band_gap_with_spin_orbit_eV": 0.0, "states_at_fermi_level_with_spin_orbit_per_eV_per_atom": 0.76, "dimensions_of_bonding": 3, "is_polar": false, "nearest_neighbours_Å": {"Ni–Ni": 2.51, "W–Ni": 2.51, "Ni–Ga": 2.52}, "neighbours": {"W": "12 Ni (8 at 2.51 and 4 at 2.52 Å) [cuboctahedron]", "Ni1": "8 Ni at 2.51 Å and 4 W at 2.52 Å [cuboctahedron]", "Ni2": "4 Ga at 2.52 Å and 8 Ni at 2.53 Å [cuboctahedron]", "Ni3": "2 W at 2.51 Å, 8 Ni (2 at 2.51, 4 at 2.52 and 2 at 2.53 Å) and 2 Ga at 2.53 Å [cuboctahedron]", "Ga": "12 Ni (4 at 2.52 and 8 at 2.53 Å) [cuboctahedron]"}, "shortest_distances_of_other_pairs_Å": {"W–Ga": 3.56, "W–W": 3.57, "Ga–Ga": 3.57}, "lowest_mixture_of_other_formulas": [{"formula": "WNi9Ga2", "space_group": "P4/mmm", "share_of_atoms": 0.75, "formation_energy_eV_per_atom": -0.222, "structure_is_from": "Alexandria"}, {"formula": "WNi3", "space_group": "Pmmn", "share_of_atoms": 0.25, "formation_energy_eV_per_atom": -0.068, "structure_is_by_analogy": true}], "energy_above_that_mixture_meV_per_atom": 20}, "notes_on_the_results": {"notes": ["No lower state came from starting with parallel or opposed spins."]}, "run_times": {"relaxation_and_ground_state": ["The learned potential PET-OMat, first guess at the structure, which DFT may not use (8 atoms): 6 s on 4 vCPUs (AMD EPYC).", "r²SCAN single point, 12 runs: from 5 s (8 atoms, 384 k-points, light settings) to 66 s (16 atoms, 196 k-points, spin-polarised, light settings) on 4 vCPUs, summing to 3.6 min.", "r²SCAN single point (16 atoms, 250 k-points, spin-polarised, light settings): 15 s on 16 vCPUs (Intel Xeon).", "r²SCAN relaxation (8 atoms, 432 k-points, 5 steps): 11 s on 4 vCPUs (AMD EPYC).", "r²SCAN single point with band energies (8 atoms, 486 k-points, bands at 234 k-points): 21 s on 4 vCPUs (AMD EPYC).", "r²SCAN single point with density of states (8 atoms, 216 k-points, 1,728-point k-mesh for the density of states): 18 s on 4 vCPUs (AMD EPYC).", "r²SCAN+SOC single point with density of states (8 atoms, 216 k-points, 1,728-point k-mesh for the density of states): 31 s on 16 vCPUs (Intel Xeon).", "Together these used 30 vCPU-minutes."]}}